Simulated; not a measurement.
{"material": "amorphous Hf₂Si₂O₅N₂", "defect": "W in place of Hf", "method": "These results are calculated by density functional theory, in the hybrid HSE06 unless a key names another functional. The film is modelled by 6 periodic cells, with no surface, which were chosen from 12 for a low energy, a wide gap and few dangling bonds. First the learned potential PET-MAD-S 1.6 quenched them from the melt at about 70 K/ps, with springs to keep hot anions from pairing. r²SCAN then aged each by keeping whichever of over 100 local disturbances lowered it, and r²SCAN+rVV10 relaxed it to zero stress. Plain r²SCAN then relaxed its atoms once more. Each site is a random Hf atom of a cell. The film only relaxes about the defect, and isn't melted or annealed with it, so an impurity that was there during growth may be bonded otherwise. Our plane-wave PAW DFT code relaxed each charge at fixed volume and spin, first in r²SCAN (500 eV) from distorted starts and from the neighbouring charges' structures, and then in HSE06 (450 eV) from the best of those, at Γ. Spin–orbit coupling and zero-point motion are left out. Charged cells have Kumagai and Oba's correction, and vertical levels that of Gake et al., both in our own code, with the film's dielectric constants from perturbation theory in r²SCAN, at Γ in one to three of its cells.", "known_error": "In our tests, mostly on vacancies, H and main-group guests in oxides and nitrides, a site's thermodynamic level in HSE06 moved by 0.05 eV in VASP at the same structures (root mean square), by 0.2 in a cell four times as large, and by 0.2 with 60% more starts, which moved a mean of six sites by 0.1. Most hardly moved, and a few by 1 eV or more. Those starts moved HSE06's vertical levels by 0.4 eV, and formation energies in both HSE06 and r²SCAN by 0.2, apart from two sites in Si₃N₄. Where we compared them, HSE06's gaps of such cells lay from about 1.5 eV under measured ones (SiO₂ and AlN) to about 1 over (Nb₂O₅), so whether a level near an edge is in a real film's gap isn't settled.", "check_against_measurements": "We found no measured level of an identified defect in an amorphous nitride. In HSE06, eleven vertical levels in amorphous oxides were 0.9 eV from measured absorption, photoemission and detrapping energies (root mean square), which misses our bar of 0.6, though an absorption also has the attraction that these leave out. The error in a change was 1.2 eV, against 2.1 for predicting none. HSE06's thermodynamic levels in two silicate glasses failed against redox potentials in melts: under 80% of pairs were in order, and changes were worse than predicting none. A melt compensates each charge and these cells don't, and the errors follow the defect's charge, by about 1 eV for each unit.", "definitions": "A level is the Fermi level at which two relaxed charges are equal in energy, whatever barrier lies between them. A vertical level keeps the atoms of its first charge, and has no attraction between electron and hole. Each method's edges are its own highest filled and lowest empty levels of the same cell with nothing added. They can be tail states, and they and the film's own traps can lie on the miscoordinated atoms that a fast quench leaves. U is the level at which a charge gains an electron less that at which it loses one. It is given only at sites where every carrier is on or beside the defect, and the spin on the W changes in both steps with no bond between anions made or broken, so its mean needn't be the difference of the mean levels. A carrier counts as spread if under about half of it lies in a sphere of 15 atoms' volume. So small a cell can't hold a shallow, hydrogen-like state. A state with no unpaired electron is spin-restricted. Each method has its own state of each charge, which is the lowest that it found, except that one with a spread carrier has to be 0.7 eV lower to count, and one with a carrier trapped elsewhere 0.5 eV. Charges that weren't tried can be lower, as the film itself can trap further carriers. A bond is any contact within 0.45 Å of the covalent radii's sum that no third atom bridges at over 80°. Formation energies have the Fermi level at the method's own valence edge, and exchange atoms with bcc W and hcp Hf. They leave out what the glass itself gained, where undoing the defect shows a gain. If the W held all the change, its formal valence would be the charge plus 4.", "charges_tried": ["+2", "+1", "0", "−1"], "sites": 6, "levels": [{"charges": "+2/+1", "above_valence_edge_in_hse06_ev": {"mean": 2.0, "standard_deviation": 0.26, "sites": 6}, "below_conduction_edge_in_hse06_ev": {"mean": 2.39, "standard_deviation": 0.35, "sites": 6}, "above_valence_edge_by_site_in_hse06_ev": [1.59, 2.04, 2.23, 1.83, 2.29, 1.99], "above_valence_edge_in_r2scan_ev": {"mean": 1.51, "standard_deviation": 0.23, "sites": 6}}, {"charges": "+1/0", "above_valence_edge_in_hse06_ev": {"mean": 2.75, "standard_deviation": 0.37, "sites": 6}, "below_conduction_edge_in_hse06_ev": {"mean": 1.64, "standard_deviation": 0.48, "sites": 6}, "above_valence_edge_by_site_in_hse06_ev": [2.25, 2.41, 3.27, 2.83, 2.74, 2.98], "above_valence_edge_in_r2scan_ev": {"mean": 2.16, "standard_deviation": 0.32, "sites": 6}}, {"charges": "0/−1", "above_valence_edge_in_hse06_ev": {"mean": 3.65, "standard_deviation": 0.28, "sites": 6}, "below_conduction_edge_in_hse06_ev": {"mean": 0.73, "standard_deviation": 0.41, "sites": 6}, "above_valence_edge_by_site_in_hse06_ev": [3.35, 3.62, 3.52, 4.16, 3.52, 3.73], "above_valence_edge_in_r2scan_ev": {"mean": 3.01, "standard_deviation": 0.19, "sites": 6}}], "vertical_levels": [{"from_charge": "+2", "to_charge": "+1", "above_valence_edge_in_hse06_ev": {"mean": 3.03, "standard_deviation": 0.28, "sites": 6}, "below_conduction_edge_in_hse06_ev": {"mean": 1.36, "standard_deviation": 0.3, "sites": 6}, "above_valence_edge_by_site_in_hse06_ev": [2.77, 3.01, 3.03, 2.76, 3.51, 3.09]}, {"from_charge": "+1", "to_charge": "+2", "above_valence_edge_in_hse06_ev": {"mean": 0.94, "standard_deviation": 0.36, "sites": 6}, "below_conduction_edge_in_hse06_ev": {"mean": 3.44, "standard_deviation": 0.49, "sites": 6}, "above_valence_edge_by_site_in_hse06_ev": [0.29, 1.04, 1.37, 0.92, 1.07, 0.96]}, {"from_charge": "+1", "to_charge": "0", "above_valence_edge_in_hse06_ev": {"mean": 3.79, "standard_deviation": 0.27, "sites": 5}, "below_conduction_edge_in_hse06_ev": {"mean": 0.64, "standard_deviation": 0.4, "sites": 5}, "above_valence_edge_by_site_in_hse06_ev": [3.33, null, 4.03, 3.78, 3.91, 3.87], "notes_on_hse06": ["At 1 of the 6 sites there is no value, as a carrier lay away from the defect, the orbital nearest the gap wasn't the defect's, the changed state wasn't found on it, or a calculation failed. The mean leaves such sites out."]}, {"from_charge": "0", "to_charge": "+1", "above_valence_edge_in_hse06_ev": {"mean": 1.64, "standard_deviation": 0.34, "sites": 6}, "below_conduction_edge_in_hse06_ev": {"mean": 2.74, "standard_deviation": 0.44, "sites": 6}, "above_valence_edge_by_site_in_hse06_ev": [1.2, 1.29, 1.79, 1.89, 1.63, 2.06]}, {"from_charge": "0", "to_charge": "−1", "above_valence_edge_in_hse06_ev": {"mean": 4.28, "standard_deviation": 0.05, "sites": 3}, "below_conduction_edge_in_hse06_ev": {"mean": 0.23, "standard_deviation": 0.15, "sites": 3}, "above_valence_edge_by_site_in_hse06_ev": [4.34, null, 4.23, null, 4.28, null], "notes_on_hse06": ["At 3 of the 6 sites there is no value, as a carrier lay away from the defect, the orbital nearest the gap wasn't the defect's, the changed state wasn't found on it, or a calculation failed. The mean leaves such sites out."]}, {"from_charge": "−1", "to_charge": "0", "above_valence_edge_in_hse06_ev": {"mean": 2.59, "standard_deviation": 0.28, "sites": 6}, "below_conduction_edge_in_hse06_ev": {"mean": 1.8, "standard_deviation": 0.36, "sites": 6}, "above_valence_edge_by_site_in_hse06_ev": [2.39, 2.71, 2.77, 2.12, 2.73, 2.82]}], "u_by_charge_in_hse06_ev": {"+1": {"mean": 0.75, "standard_deviation": 0.3, "sites": 6}, "0": {"mean": 0.91, "standard_deviation": 0.4, "sites": 6}}, "states_in_hse06": [{"charge": "+2", "sites_where_it_is_the_lowest_of_the_charges_tried_somewhere_in_the_gap": 6, "sites_by_unpaired_electrons": {"0": 6}, "bonds_of_the_added_W": {"O": {"mean_number": 3.2, "mean_length_angstrom": 1.95}, "N": {"mean_number": 2.5, "mean_length_angstrom": 2.01}}, "formation_energy_in_r2scan_ev": {"mean": 2.17, "standard_deviation": 0.84, "sites": 6}}, {"charge": "+1", "sites_by_where_its_carriers_lie": {"on or beside the defect": 6}, "sites_where_it_is_the_lowest_of_the_charges_tried_somewhere_in_the_gap": 6, "sites_by_unpaired_electrons": {"1": 6}, "sites_by_element_with_most_spin": {"W": 6}, "spin_on_the_added_W_where_the_state_has_unpaired_electrons": {"mean": 0.73, "standard_deviation": 0.03, "sites": 6}, "bonds_of_the_added_W": {"O": {"mean_number": 3.2, "mean_length_angstrom": 2.0}, "N": {"mean_number": 2.5, "mean_length_angstrom": 2.06}}, "formation_energy_in_r2scan_ev": {"mean": 3.68, "standard_deviation": 0.62, "sites": 6}}, {"charge": "0", "sites_by_where_its_carriers_lie": {"on or beside the defect": 6}, "sites_where_it_is_the_lowest_of_the_charges_tried_somewhere_in_the_gap": 6, "sites_by_unpaired_electrons": {"2": 4, "0": 2}, "sites_by_element_with_most_spin": {"W": 4}, "spin_on_the_added_W_where_the_state_has_unpaired_electrons": {"mean": 1.48, "standard_deviation": 0.04, "sites": 4}, "bonds_of_the_added_W": {"O": {"mean_number": 3.5, "mean_length_angstrom": 2.08}, "N": {"mean_number": 2.3, "mean_length_angstrom": 2.09}}, "formation_energy_in_r2scan_ev": {"mean": 5.84, "standard_deviation": 0.45, "sites": 6}}, {"charge": "−1", "sites_by_where_its_carriers_lie": {"on or beside the defect": 6}, "sites_where_it_is_the_lowest_of_the_charges_tried_somewhere_in_the_gap": 6, "sites_by_unpaired_electrons": {"3": 3, "1": 3}, "sites_by_element_with_most_spin": {"W": 6}, "spin_on_the_added_W_where_the_state_has_unpaired_electrons": {"mean": 1.48, "standard_deviation": 0.77, "sites": 6}, "bonds_of_the_added_W": {"O": {"mean_number": 3.5, "mean_length_angstrom": 2.11}, "N": {"mean_number": 2.2, "mean_length_angstrom": 2.12}}, "formation_energy_in_r2scan_ev": {"mean": 8.85, "standard_deviation": 0.51, "sites": 6}}], "film": {"cells": 6, "atoms_in_a_cell": {"Hf": 20, "N": 20, "O": 50, "Si": 20}, "atoms_of_all_its_cells_by_number_of_bonds_in_r2scan": {"Hf": {"4": 2, "5": 24, "6": 61, "7": 29, "8": 3, "9": 1}, "N": {"3": 69, "4": 50, "5": 1}, "O": {"2": 114, "3": 172, "4": 14}, "Si": {"4": 116, "5": 4}}, "density_in_r2scan_rvv10_g_per_cm3": 6.23, "static_dielectric_constant_in_r2scan": 11.96, "electronic_dielectric_constant_in_r2scan": 3.82, "gap_in_hse06_ev": 4.39, "gap_in_r2scan_ev": 3.43, "cells_found_to_trap_one_hole_stably_with_nothing_added_in_hse06": "6 of 6", "level_of_that_hole_above_valence_edge_in_hse06_ev": {"mean": 0.72, "standard_deviation": 0.17, "sites": 6}, "cells_found_to_trap_one_electron_stably_with_nothing_added_in_hse06": "6 of 6", "level_of_that_electron_above_valence_edge_in_hse06_ev": {"mean": 3.81, "standard_deviation": 0.25, "sites": 6}}, "run_times": ["a batch of r²SCAN relaxations in our DFT code, 90 runs (110 atoms): 11 to 1,275 s each on 16 vCPUs (AMD EPYC, Intel Xeon).", "a batch of HSE06 relaxations in our DFT code, 40 runs (110 atoms): 36 to 1,092 s each on 16 vCPUs (AMD EPYC).", "a batch of HSE06 single points in our DFT code, 6 runs (110 atoms): 441 to 609 s each on 16 vCPUs (AMD EPYC)."]}